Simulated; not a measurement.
{"formula": "MnSe", "space_group": "Amm2", "property": "magnetocrystalline anisotropy and orbital moments", "method": {"name": "r²SCAN with spin–orbit coupling, in the projected form, by second variation, without the spins' canting", "program": "dft", "known_error": "On insulators with first-row d³ or high-spin d⁵ ions in our tests, it missed the measured anisotropy by up to 0.35 meV per magnetic atom. On eight of those in the DFT code, second variation missed by up to 0.13 meV, which was half of that crystal's measured value, and gave the wrong sign for one with a tiny anisotropy. r²SCAN has no unique form for spins that can tilt. On 60 random magnets with small cells, in the DFT code but with older PAW data and coarser k-meshes, the spin–orbit part in its multicollinear form, which we trust less, differed from the projected form's by a median of 21%, and had the other sign for 6."}, "notes": ["The anisotropy is for 0 K, and includes the dipolar energy. We haven't tested the orbital moments against measurements.", "The remaining notes are on the crystal's structure and ground state.", "The competing phase MnSe in space group F-43m has its ions in tetrahedra, and isn't the usual form, which is rock salt.", "r²SCAN can choose the wrong magnetic order, or give one to a crystal that really has none."], "caution": "Some of these results are doubtful; see the notes after them.", "structure": {"cell": {"a": 3.775, "b": 11.576, "c": 6.54}, "sites": [["Mn", "2a", 0, 0, 0], ["Mn", "4e", 0.5, 0.2047, 0.0919], ["Se", "2b", 0.5, 0, 0.2523], ["Se", "4d", 0, 0.1849, 0.8098]], "relaxed_in": "r²SCAN", "starting_structure": "a calculated one from the Alexandria database"}, "values": {"anisotropy_constant_MJ_per_m3": 0.086, "anisotropy_energy_meV_per_magnetic_atom": 0.025, "easy_axis": "a", "hard_axis": "b", "direction_is_clear_of_the_known_error": false, "orbital_moments_μB": {"spins along a": {"Mn1": 0.018, "Mn2": 0.015}, "spins along c": {"Mn1": 0.014, "Mn2": 0.016}}}, "ground_state": {"method": "r²SCAN", "program": "dft", "energy_above_hull_meV_per_atom": 114, "magnetic_order": "antiferromagnetic"}, "notes_on_the_results": {"notes": ["In the calculated order, spins are opposed in all of the Mn1–Mn2 pairs at 3.09 Å and in all of the Mn2–Mn2 pairs at 3.43 Å. An element's sites are numbered as they come in the structure. The real crystal's pattern can be another.", "Spin–orbit coupling is added to the collinear state by second variation. In r²SCAN the spin moments within atomic spheres are Mn1 ±4.09, Mn2 ±4.25 μB. Without spin–orbit coupling, and on a rough k-mesh, the gap is about 1.5 eV.", "The easiest direction comes out as a. Spins along c cost 0.0255 meV per magnetic atom more, and along b, the hardest, 0.1212. The barrier between the first two is K = 0.086 MJ/m³. K is less than semilocal functionals usually miss by in an insulator, so which direction is easier isn't settled.", "In meV per magnetic atom, the energy along c less that along a is made of −0.0121 from spin–orbit coupling in second variation and +0.0376 from the dipolar fields between the atoms (without a sample's shape). Half the change in each element's spin–orbit energy is Mn −0.0046, Se −0.0076. That splits what two elements cause together equally between them, and would add up to the first part if second order were exact.", "Orbital moments are means over a site's atoms, projected on orthogonalised (Löwdin) atomic orbitals, in second variation, and positive where parallel to the atom's spin.", "The dipolar part is summed over the spin density of the run without spin–orbit coupling. It leaves out each atom's field on itself, taking an atom to be all the points that lie nearest to it. With touching spheres as the atoms, it would be +0.0368 meV per magnetic atom, in place of +0.0376.", "In its projected form, r²SCAN sees the spin density only along the direction that is being tested, so a tilt of the spins away from that direction has no exchange field. Symmetry lets the spins cant when they lie along some of these directions. The projected form leaves out the energy of that canting, which can exceed the whole anisotropy, and reverse its sign. Second variation in the multicollinear form, which includes canting but can also give an ion a false anisotropy, above all one of spin ½, would make the whole energy along c less that along a +0.0188 meV per magnetic atom, in place of +0.0255.", "The finest k-mesh has 240 points, with a smearing of 0.05 eV. The directions are compared by their free energies at that smearing. The PAW data and the cutoff, of 528 eV, are the defaults of the DFT code.", "The remaining notes are on the crystal's structure and ground state.", "The crystal lies 114 meV per atom above another structure of this formula, a measured one (COD 1010117) in space group F-43m.", "Another structure of this formula, a measured one (COD 1541251) in space group Fm-3m, lies 74 meV per atom below the crystal.", "Without a U, the gap in r²SCAN of a compound with moments on an open d shell can be several times too narrow."]}, "run_times": {"this_property": ["r²SCAN single point (12 atoms, 30 k-points, spin-polarised): 35 s on 4 vCPUs (Intel Xeon).", "NumPy and SciPy, dipolar sum over the spin density: 11 s on 4 vCPUs (Intel Xeon).", "r²SCAN single point with force-theorem magnetic anisotropy, continued from the converged state, 3 runs (12 atoms, 30 k-points, spin-polarised): from 2.4 min to 9.7 min (240-point k-mesh for the non-self-consistent bands) on 4 vCPUs (Intel Xeon), summing to 19 min.", "Together these used 79 vCPU-minutes."]}}